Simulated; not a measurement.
{"formula": "K2Fe(SO4)2·2H2O", "space_group": "P-1", "property": "electric field gradients and quadrupole couplings", "method": {"name": "r²SCAN+U (U = 2.5 eV on Fe)", "program": "dft", "known_error": "In our tests on 74 crystals, none a known magnet or with a U, 83 quadrupole couplings lay typically 10% from the measured ones, but small ones can be far off, and in four salts with nearly degenerate d orbitals Fe's Mössbauer splittings were mostly 1.6 to 3 times too large."}, "notes": ["The gradients are for atoms at rest. Vzz is the tensor's principal value of largest size. A coupling is the size of eQVzz/h, for the isotope's tabulated quadrupole moment Q (Stone, IAEA, INDC(NDS)-0833, 2021). A site's number counts its element's sites in the structure's order.", "The gradients are those of the magnetic state, whose order, uneven filling of the orbitals or slight distortion can give a site a gradient or an asymmetry that the structure's symmetry forbids. Where it makes a site's atoms differ, the largest is given. An NQR line leaves out the hyperfine field of that order, which would split it.", "Our tests had no ²H. Where water or a CH₃, NH₃ or NH₄ group turns, a measured coupling is an average, and can be far smaller.", "The remaining notes are on the crystal's structure and ground state.", "In our tests on oxides, the gap in r²SCAN with a U missed measured ones by 0.5 eV on average, and was about as often too wide as too narrow.", "r²SCAN+U can choose the wrong magnetic order, or give one to a crystal that really has none."], "caution": "Some of these results are doubtful; see the notes after them.", "structure": {"cell": {"a": 5.384, "b": 6.466, "c": 7.277, "alpha": 110.37, "beta": 95.7, "gamma": 105.89}, "sites": [["K", "2i", 0.2841, 0.6777, 0.2618], ["Fe", "1a", 0, 0, 0], ["H", "2i", 0.1334, 0.9649, 0.6725], ["H", "2i", 0.1646, 0.1611, 0.3969], ["S", "2i", 0.3618, 0.6923, 0.7772], ["O", "2i", 0.0355, 0.0152, 0.3011], ["O", "2i", 0.1576, 0.7265, 0.9011], ["O", "2i", 0.2696, 0.4487, 0.6324], ["O", "2i", 0.4015, 0.857, 0.6749], ["O", "2i", 0.3877, 0.261, 0.0847]], "relaxed_in": "r²SCAN+U (U = 2.5 eV on Fe)", "starting_structure": "a calculated one from the Materials Project"}, "values": {"sites": {"K": {"Vzz_1e21_V_per_m2": 1.1, "asymmetry": 0.76, "Vzz_axis": "at 80° to its shortest bond (to O)", "isotope": "39K", "quadrupole_coupling_size_MHz": 1.6, "highest_NQR_line_MHz": 0.876}, "Fe": {"Vzz_1e21_V_per_m2": 18.8, "asymmetry": 0.13}, "H1": {"Vzz_1e21_V_per_m2": 3.4, "asymmetry": 0.11, "isotope": "2H", "quadrupole_coupling_size_MHz": 0.235, "highest_NQR_line_MHz": 0.183}, "H2": {"Vzz_1e21_V_per_m2": 3.81, "asymmetry": 0.08, "isotope": "2H", "quadrupole_coupling_size_MHz": 0.263, "highest_NQR_line_MHz": 0.203}, "S": {"Vzz_1e21_V_per_m2": -1.53, "asymmetry": 0.87, "isotope": "33S", "quadrupole_coupling_size_MHz": 2.56, "highest_NQR_line_MHz": 1.43}, "O1": {"Vzz_1e21_V_per_m2": -12.7, "asymmetry": 0.81, "isotope": "17O", "quadrupole_coupling_size_MHz": 7.87, "highest_NQR_line_MHz": 2.15}, "O2": {"Vzz_1e21_V_per_m2": 14.2, "asymmetry": 0.15, "isotope": "17O", "quadrupole_coupling_size_MHz": 8.8, "highest_NQR_line_MHz": 2.63}, "O3": {"Vzz_1e21_V_per_m2": 13.5, "asymmetry": 0.01, "isotope": "17O", "quadrupole_coupling_size_MHz": 8.35, "highest_NQR_line_MHz": 2.5}, "O4": {"Vzz_1e21_V_per_m2": 13.6, "asymmetry": 0.13, "isotope": "17O", "quadrupole_coupling_size_MHz": 8.44, "highest_NQR_line_MHz": 2.52}, "O5": {"Vzz_1e21_V_per_m2": 14.0, "asymmetry": 0.11, "isotope": "17O", "quadrupole_coupling_size_MHz": 8.67, "highest_NQR_line_MHz": 2.59}}}, "ground_state": {"method": "r²SCAN+U", "program": "dft", "energy_above_hull_meV_per_atom": 0, "magnetic_order": "antiferromagnetic"}, "notes_on_the_results": {"notes": ["Where the asymmetry is near 1, Vzz's sign and axis say little.", "The remaining notes are on the crystal's structure and ground state.", "The electrons with a U may settle in several states, and this is the lowest that a search found in this cell."]}, "run_times": {"this_property": ["r²SCAN+U single point with electric field gradients (38 atoms, 105 k-points, spin-polarised): 94 s on 16 vCPUs (AMD EPYC)."]}}